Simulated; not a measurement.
{"formula": "Sr2Pd2Pt", "space_group": "C2/c", "property": "electric field gradients and quadrupole couplings", "method": {"name": "r²SCAN", "program": "our DFT code", "known_error": "These runs use's own PAW data, which differ from the ground state's."}, "notes": ["The gradients are for atoms at rest. Vzz is the tensor's principal value of largest size. A coupling is the size of eQVzz/h, for the isotope's tabulated quadrupole moment Q (Stone, IAEA, INDC(NDS)-0833, 2021).", "Spin–orbit coupling is left out, which can move the gradients at and beside Pt. In our tests it moved some heavy elements' by next to nothing, and Bi's in Bi₂Se₃ by over half.", "We haven't compared a gradient at Pt with measurement, so the known error doesn't cover it."], "caution": "Some of these results are doubtful; see the notes after them.", "structure": {"cell": {"a": 9.655, "b": 5.755, "c": 8.528, "beta": 103.65}, "sites": [["Sr", "8f", 0.1509, 0.1343, 0.1532], ["Pd", "8f", 0.1268, 0.3731, 0.5014], ["Pt", "4e", 0, 0.6588, 0.25]], "relaxed_in": "r²SCAN", "starting_structure": "a calculated one from the Alexandria database"}, "values": {"sites": {"Sr": {"Vzz_1e21_V_per_m2": 3.36, "asymmetry": 0.7, "isotope": "87Sr", "quadrupole_coupling_size_MHz": 24.7, "highest_NQR_line_MHz": 3.96}, "Pd": {"Vzz_1e21_V_per_m2": 11.5, "asymmetry": 0.44, "isotope": "105Pd", "quadrupole_coupling_size_MHz": 184, "highest_NQR_line_MHz": 53.3}, "Pt": {"Vzz_1e21_V_per_m2": -16.7, "asymmetry": 0.13, "Vzz_axis": "at 18° to its shortest bond (to Pd)"}}}, "ground_state": {"method": "r²SCAN", "program": "our DFT code", "energy_above_hull_meV_per_atom": 65, "magnetic_order": "none"}, "notes_on_the_results": {"notes": ["By Löwdin's projections in our DFT code, Pt's d orbitals hold 9.16 electrons, and dxy + dx²−y² − (dxz + dyz)/2 − dz² is +0.11, with z along the axis of Vzz. These counts move charge from anions to cations, so they compare only between sites with like neighbours, and to about 0.03 electron. A positive imbalance makes Vzz more positive, but uneven p orbitals, which aren't counted, often outweigh it.", "The gradient at Pd and Pt is what is left of large parts that cancel. In our repeats of gradients over 0.3 × 10²¹ V/m² that passed our other checks, our DFT code's and VASP's sizes differed by over a quarter at 3 of 36 sites of Pd.", "At Sr and Pd, a coarser mesh of k-points may change the gradient by up to a quarter, or by 0.04 × 10²¹ V/m² where it is small.", "The remaining notes are on the crystal's structure and ground state.", "Another structure of this formula, one from Alexandria in space group Immm, lies 27 meV per atom below the crystal."]}, "run_times": {"this_property": ["Our DFT code, r²SCAN single point with electric field gradients (10 atoms, 1,800 k-points): 1.7 min on 16 vCPUs (Intel Xeon).", "Our DFT code, r²SCAN single point with electric field gradients on a coarser k-mesh as a check (10 atoms, 864 k-points): 3.6 min on 4 vCPUs (Intel Xeon).", "Our DFT code, r²SCAN single point (10 atoms, 405 k-points): 12 s on 16 vCPUs (AMD EPYC).", "Together these used 45 vCPU-minutes."]}}